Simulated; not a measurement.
{"formula": "SnNb2F11", "space_group": "Ibam", "property": "plasma frequency and Fermi velocity", "method": {"name": "r²SCAN", "program": "The DFT code and BoltzTraP2 26.3.1", "known_error": "In our tests on 28 metals, its plasma frequencies missed the measured ones by 13% in the median and were mostly too high, most of all in the magnets Fe and FeSn, at 1.7 and 2.6 times the measured."}, "notes": ["BoltzTraP2 interpolated the bands from 1493 irreducible k-points. The sums over the Fermi surface are at 300 K, without spin–orbit coupling. The plasma frequency is Drude's, unscreened. All electrons are taken to have one mean free path λ, which isn't calculated. Correlations that make electrons heavier are left out.", "These are the figures of the magnetic order that is given, and can change much with that order.", "The remaining notes are on the crystal's structure and ground state.", "Without a U, r²SCAN can turn an insulating oxide or halide with moments into a metal.", "r²SCAN can give a metal moments that are too large, or that the real one lacks, and can choose the wrong order."], "caution": "Some of these results are doubtful; see the notes after them.", "structure": {"cell": {"a": 7.693, "b": 10.001, "c": 11.108}, "sites": [["Sn", "4a", 0, 0, 0.25], ["Nb", "8j", 0.1312, 0.3202, 0], ["F", "4d", 0.5, 0, 0], ["F", "8j", 0.1336, 0.7179, 0], ["F", "16k", 0.0995, 0.1922, 0.1298], ["F", "16k", 0.2452, 0.0758, 0.3792]], "relaxed_in": "r²SCAN", "starting_structure": "a calculated one from the Alexandria database"}, "values": {"plasma_frequency_eV": 0.37, "rms_fermi_velocity_1e5_m_per_s": 1.03, "resistivity_times_mean_free_path_1e-16_ohm_m2": 415, "lowest_plasma_frequency_eV": 0.11, "highest_plasma_frequency_eV": 0.56, "resistivity_times_mean_free_path_along_best_axis_1e-16_ohm_m2": 191, "resistivity_times_mean_free_path_along_worst_axis_1e-16_ohm_m2": null, "spin_polarisation_of_current_percent": 100}, "ground_state": {"method": "r²SCAN", "program": "dft", "energy_above_hull_meV_per_atom": 43, "magnetic_order": "ferromagnetic", "kind_of_order_is_decided_in_this_method": false}, "notes_on_the_results": {"notes": ["The plasma frequency is 0.56 eV along b, 0.27 along a and 0.11 along c, with a root mean square of 0.37.", "The resistivity times λ is 191 × 10⁻¹⁶ Ω m² along b, 595 along a and 3100 along c, with a harmonic mean of 415. A product of over 999 isn't given as a value, since it is only rough, and the k-mesh's noise can make it far too low.", "The mean plasma frequency is 0.37 eV for the majority spin and 0.00 eV for the minority spin, which add in squares. In these sums the two spins have 0.07 and 0.00 states per eV and atom. With one relaxation time, the current's spin polarisation is 100%, in favour of the majority spin.", "A plasma frequency under 0.2 eV may be mostly the k-mesh's noise.", "In this method it has few carriers, whose number rests on a slight overlap of the bands, so these figures are only rough.", "The remaining notes are on the crystal's structure and ground state.", "The magnetic order is undecided, since the lowest states are too close to rank with confidence."]}, "run_times": {"this_property": ["r²SCAN single point with band energies, 9 runs (28 atoms, 256 k-points, spin-polarised): from 31 s (bands at 38 k-points) to 5.0 min (bands at 1,493 k-points) on 16 vCPUs (AMD EPYC), summing to 17 min.", "BoltzTraP2, band interpolation and Boltzmann transport, 5 runs (28 atoms, 6 bands): from 3 s (38 irreducible k-points) to 10 s (1,493 irreducible k-points) on 4 vCPUs (AMD EPYC), summing to 24 s.", "Together these used 4.5 vCPU-hours."]}}